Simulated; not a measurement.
{"formula": "Ta", "space_group": "Im-3m", "property": "dilute substitutional solute", "of": {"solute": "Al"}, "method": {"name": "r²SCAN supercell, relaxed in a fixed cell and corrected for its strain", "program": "dft", "known_error": "In pure non-magnetic metals, plain r²SCAN missed 22 measured heats of solution by 0.13 eV on average and up to 0.5, 32 changes of volume by 0.6 Å³ and up to 3.8, with transition metals' the worst, and 18 bindings with a vacancy by 0.07 eV and up to 0.2, and all three heats at saturation were 0.3 to 0.7 eV too high."}, "notes": ["One atom of Al took the place of one of Ta in a supercell of 54 atoms that repeats every 9.9 Å, and the atoms were relaxed in the fixed cell.", "No site between the atoms was calculated. Each relaxation kept its starting symmetry, so a lower form with less would have been missed. Zero-point motion and the entropy of vibrations are left out.", "The values leave out spin–orbit coupling.", "The remaining notes are on the crystal's structure and ground state.", "A real form can lie above another if it is made at high pressure or temperature. DFT can also misrank two forms, as r²SCAN puts rutile above anatase, and hcp Co above bcc."], "caution": "The crystal's structure or ground state is in some doubt; see the notes after the results.", "structure": {"cell": {"a": 3.305}, "sites": [["Ta", "2a", 0, 0, 0]], "relaxed_in": "r²SCAN", "starting_structure": "a measured one from the Crystallography Open Database"}, "values": {"replaces": "Ta", "heat_of_solution_from_its_element_eV": -0.42, "heat_of_solution_at_saturation_eV": 0.56, "change_of_volume_Å3_per_solute_atom": -2.3, "strongest_binding_with_a_neighbouring_vacancy_eV": 0.45}, "ground_state": {"method": "r²SCAN", "program": "dft", "energy_above_hull_meV_per_atom": 9, "magnetic_order": "none"}, "notes_on_the_results": {"notes": ["Its heat of solution is −0.42 eV, counted from fcc Al (space group Fm-3m), so dissolving it gives off heat. At saturation the heat is 0.56 eV, with a chemical potential, counted from the element at 0 K, of −0.99 eV for Al, in equilibrium with solid Ta₇Al from our own calculations. The higher that is, the less dissolves.", "Relaxing moves the nearest atoms: 14 Ta by 0.01 Å outwards on average. By the cell's stress and the host's bulk modulus, each atom of Al would shrink the crystal by 2.3 Å³, or 13% of a mean atom's volume. No moment was put on the solute.", "Its binding energy with a vacancy of Ta at 3.30 Å is 0.45 eV, so they attract. There the Al moves 0.15 Å away from the empty site. With other neighbours it is 0.22 eV for Ta at 2.86 Å. Each is counted from the solute and the vacancy in cells of their own, with every cell corrected for its strain.", "The remaining notes are on the crystal's structure and ground state.", "The crystal lies 9 meV per atom above another structure of this formula, a measured one (COD 2105715) in space group P-42_1m."]}, "run_times": {"this_property": ["Choice of a supercell: 4 s on 16 vCPUs (Intel Xeon).", "r²SCAN single point, 3 runs (1 atom, 6,912 k-points): 4 to 5 s each on 4 vCPUs (AMD EPYC), summing to 14 s.", "r²SCAN single point, 8 runs: from 24 s (54 atoms, 3×3×3 k-mesh, spin-polarised) to 1.7 min (53 atoms, 128 k-points) on 16 vCPUs (AMD EPYC), summing to 7.1 min.", "r²SCAN relaxation in a fixed cell, 8 runs (3×3×3 k-mesh): from 13 s (54 atoms, 3 steps) to 57 s (53 atoms, 7 steps) on 16 vCPUs (AMD EPYC), summing to 4.5 min.", "Together these used 3.1 vCPU-hours.", "Its runs, timed or not, include those on the perfect crystal, but not any shared ones behind its elements' energies and its competing phases."]}}